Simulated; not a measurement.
{"formula": "MnRh5Al4", "space_group": "P4/mmm", "property": "relaxed structure and formation energy", "method": {"name": "r²SCAN", "program": "dft", "known_error": "On magnetic metals in our tests, it missed measured formation enthalpies by 0.08 eV per atom and volumes by 2% on average. Its competing phases and elements may have used any of our builds. Put on one zero, their energies agreed within 0.13 meV per atom in nine of ten, but about one magnetic run in fifty ended in another state."}, "notes": ["A learned potential took the relaxation's first steps, and DFT finished it. No distortion of lower symmetry was looked for, except any that an order of spins or orbitals brings, so the crystal may be unstable against one.", "The hull is built from a list of measured and predicted phases of these elements, in the same method. Most of those were relaxed by a learned potential and then loosely by DFT, which in a few left the potential's cell as it was.", "In our tests the cohesive energies of 22 transition metals missed by 0.4 eV per atom on average, and a compound carries its elements' errors in proportion.", "The states at the Fermi level are averaged over about 0.1 eV.", "A label such as Rh1 counts that element's sites, in the structure's order.", "The formation energy is relative to antiferromagnetic δ-Mn (lower in r²SCAN than its usual form), fcc Rh and fcc Al.", "Our list of phases has no other structure of this formula, so none was compared.", "r²SCAN can give a metal moments that are too large, or that the real one lacks, and can choose the wrong order."], "structure": {"cell": {"a": 2.987, "c": 15.008}, "sites": [["Mn", "1a", 0, 0, 0], ["Rh", "1d", 0.5, 0.5, 0.5], ["Rh", "2h", 0.5, 0.5, 0.1066], ["Rh", "2h", 0.5, 0.5, 0.3029], ["Al", "2g", 0, 0, 0.1994], ["Al", "2g", 0, 0, 0.4001]], "relaxed_in": "r²SCAN", "before_relaxation": {"source": "a calculated one from the Alexandria database", "space_group": "P4/mmm", "cell": {"a": 3.009, "c": 15.12}, "sites": [["Mn", "1a", 0, 0, 0], ["Rh", "1d", 0.5, 0.5, 0.5], ["Rh", "2h", 0.5, 0.5, 0.1056], ["Rh", "2h", 0.5, 0.5, 0.3026], ["Al", "2g", 0, 0, 0.1993], ["Al", "2g", 0, 0, 0.4]]}}, "values": {"formation_energy_eV_per_atom": -1.046, "energy_above_hull_meV_per_atom": 11, "cohesive_energy_eV_per_atom": 5.53, "band_gap_eV": 0.0, "states_at_fermi_level_per_eV_per_atom": 0.16, "unenhanced_sommerfeld_coefficient_mJ_per_K2_per_mol_of_atoms": 0.37, "density_g_per_cm3": 8.4, "volume_Å3_per_atom": 13.39, "magnetic_order": "ferromagnetic", "kind_of_order_is_decided_in_this_method": true, "net_moment_μB_per_formula_unit": 4.69, "dimensions_of_bonding": 3, "is_polar": false, "nearest_neighbours_Å": {"Rh–Al": 2.53, "Mn–Rh": 2.65}, "neighbours": {"Mn": "8 Rh at 2.65 Å, 4 Mn at 2.99 Å and 2 Al at 2.99 Å", "Rh1": "8 Al at 2.59 Å and 6 Rh (2 at 2.96 and 4 at 2.99 Å)", "Rh2": "4 Al at 2.53 Å, 4 Mn at 2.65 Å and 5 Rh (1 at 2.95 and 4 at 2.99 Å)", "Rh3": "8 Al (4 at 2.57 and 4 at 2.62 Å) and 6 Rh (1 at 2.95, 1 at 2.96 and 4 at 2.99 Å)", "Al1": "8 Rh (4 at 2.53 and 4 at 2.62 Å), 5 Al (4 at 2.99 and 1 at 3.01 Å) and 1 Mn at 2.99 Å", "Al2": "8 Rh (4 at 2.57 and 4 at 2.59 Å) and 6 Al (4 at 2.99, 1 at 3.00 and 1 at 3.01 Å)"}, "lowest_mixture_of_other_formulas": [{"formula": "MnRh6Al5", "space_group": "Cmmm", "share_of_atoms": 0.6, "formation_energy_eV_per_atom": -1.078, "structure_is_from": "Alexandria"}, {"formula": "MnRh4Al3", "space_group": "I4/mmm", "share_of_atoms": 0.4, "formation_energy_eV_per_atom": -1.026, "structure_is_by_analogy": true}], "energy_above_that_mixture_meV_per_atom": 11}, "notes_on_the_results": {"notes": ["The relaxed crystal is itself among the listed phases, one from Alexandria.", "Its electrons could fill whole bands, but these overlap the next by at least 1.69 eV."]}, "run_times": {"relaxation_and_ground_state": ["The learned potential PET-OMat, first guess at the structure, which DFT may not use (10 atoms): 8 s on 4 vCPUs (AMD EPYC).", "r²SCAN single point, 8 runs (10 atoms, spin-polarised): from 10 s (64 k-points) to 30 s (648 k-points) on 4 vCPUs (AMD EPYC), summing to 2.3 min.", "r²SCAN single point, 10 runs (spin-polarised): from 8 s (20 atoms, 162 k-points, light settings) to 46 s (40 atoms, 128 k-points, light settings) on 16 vCPUs (AMD EPYC), summing to 2.9 min.", "r²SCAN relaxation, 4 runs (spin-polarised): from 9 s (10 atoms, 324 k-points, 4 steps) to 25 s (20 atoms, 243 k-points, 5 steps) on 16 vCPUs (AMD EPYC), summing to 68 s.", "r²SCAN single point (20 atoms, 324 k-points, spin-polarised): 5.3 min on 16 vCPUs (AMD EPYC).", "r²SCAN single point with band energies (10 atoms, 648 k-points, bands at 169 k-points, spin-polarised): 15 s on 16 vCPUs (AMD EPYC).", "Together these used 2.7 vCPU-hours."]}}